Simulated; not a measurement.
{"formula": "K3AlBr6", "space_group": "Cmc2_1", "property": "electric field gradients and quadrupole couplings", "method": {"name": "r²SCAN+rVV10", "program": "dft", "known_error": "In our tests on 74 crystals, 83 quadrupole couplings of various elements lay typically 10% from the measured ones, and within 25% four times in five, though small ones can be far off."}, "notes": ["The gradients are for atoms at rest. Vzz is the tensor's principal value of largest size. A coupling is the size of eQVzz/h, for the isotope's tabulated quadrupole moment Q (Stone, IAEA, INDC(NDS)-0833, 2021). A site's number counts its element's sites in the structure's order.", "The remaining notes are on the crystal's structure and ground state.", "The gap of a halide in r²SCAN+rVV10 is typically 25 to 35% too narrow, by our tests."], "caution": "The crystal's structure or ground state is in some doubt; see the notes after the results.", "values": {"sites": {"K1": {"Vzz_1e21_V_per_m2": 2.12, "asymmetry": 0.71, "isotope": "39K", "quadrupole_coupling_size_MHz": 3.09, "highest_NQR_line_MHz": 1.67}, "K2": {"Vzz_1e21_V_per_m2": 1.43, "asymmetry": 0.34, "isotope": "39K", "quadrupole_coupling_size_MHz": 2.08, "highest_NQR_line_MHz": 1.06}, "Al": {"Vzz_1e21_V_per_m2": -0.59, "asymmetry": 0.67, "isotope": "27Al", "quadrupole_coupling_size_MHz": 2.09, "highest_NQR_line_MHz": 0.584}, "Br1": {"Vzz_1e21_V_per_m2": 29.4, "asymmetry": 0.11, "Vzz_axis": "along c (towards a neighbouring Al)", "isotope": "79Br", "quadrupole_coupling_size_MHz": 220, "highest_NQR_line_MHz": 110}, "Br2": {"Vzz_1e21_V_per_m2": 25.5, "asymmetry": 0.1, "Vzz_axis": "towards a neighbouring Al", "isotope": "79Br", "quadrupole_coupling_size_MHz": 190, "highest_NQR_line_MHz": 95.2}, "Br3": {"Vzz_1e21_V_per_m2": 27.4, "asymmetry": 0.21, "Vzz_axis": "towards a neighbouring Al", "isotope": "79Br", "quadrupole_coupling_size_MHz": 205, "highest_NQR_line_MHz": 103}, "Br4": {"Vzz_1e21_V_per_m2": 1.7, "asymmetry": 0.61, "Vzz_axis": "at 52° to its shortest bond (to K)", "isotope": "79Br", "quadrupole_coupling_size_MHz": 12.7, "highest_NQR_line_MHz": 6.74}}}, "structure": {"cell": {"a": 12.873, "b": 15.21, "c": 7.31}, "sites": [["K", "4a", 0, 0.0595, 0], ["K", "8b", 0.1932, 0.4043, 0.1526], ["Al", "4a", 0, 0.3032, 0.723], ["Br", "4a", 0, 0.2986, 0.4084], ["Br", "4a", 0, 0.4479, 0.8308], ["Br", "8b", 0.1429, 0.2344, 0.8508], ["Br", "8b", 0.1739, 0.0612, 0.3035]], "relaxed_in": "r²SCAN+rVV10", "starting_structure": "a calculated one from the Alexandria database"}, "ground_state": {"method": "r²SCAN+rVV10", "program": "dft", "energy_above_hull_meV_per_atom": 76, "magnetic_order": "none"}, "notes_on_the_results": {"notes": ["By Löwdin's projections, Br1's p orbital along the axis of Vzz holds 1.63 electrons, and the two across it 1.90 each on average; Br2's p orbital along the axis of Vzz holds 1.65 electrons, and the two across it 1.91 each on average; Br3's p orbital along the axis of Vzz holds 1.64 electrons, and the two across it 1.91 each on average. These counts move charge from anions to cations, so they compare only between sites with like neighbours, and to about 0.03 electron. In our tests such counts followed large changes of a gradient, but not always those of about 10%.", "The remaining notes are on the crystal's structure and ground state.", "The crystal's relaxation moved far from the starting structure."]}, "run_times": {"this_property": ["r²SCAN+rVV10 single point with electric field gradients (20 atoms, 54 k-points): 17 s on 16 vCPUs (Intel Xeon).", "r²SCAN+rVV10 single point (20 atoms, 54 k-points): 30 s on 16 vCPUs (Intel Xeon).", "Together these used 13 vCPU-minutes."]}}